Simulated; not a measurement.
{"formula": "TiO2", "space_group": "P4_2/mnm", "property": "a dopant's or impurity's charge states, levels and formation energy", "of": {"defect": "Bi on Ti's site"}, "series": ["Guests on Ti's site in TiO2 (P4_2/mnm)", "Bi on Ti's site in different crystals"], "results": {"r²SCAN": {"method": {"name": "r²SCAN supercell at one k-point, searched from several starting structures in PBEsol, corrected for its size, and set against HSE06's band edges, with the energies of the states that are stable or nearly so from a larger supercell of 192 atoms", "program": "VASP 6.6.1 for the supercells and the alignment of the band edges, and our DFT code for the host's permittivities, gap in HSE06 and competing phases, with our own scripts for the search, the relaxations and the size correction", "known_error": "As it's run here, 16 levels of single donors were 0.12 eV from measured ones on average, or 39% of their mean depth. It gave no value for 4 more, which may be the harder ones. The tests of the method as it's run here weren't blind: the calculation, and our rules for which values count, were refined after results on those cases had been seen, though nothing was fitted to them. With earlier builds and no larger supercell, a blind test missed our pass mark on 20 donors, whose depths were 0.15 eV from measured ones on average (75% of the mean depth). Formation energies were checked only for 8 interstitial 3d metals in Si, and were 0.43 eV (16%) from measured ones on average, and mostly too low.", "formation_energies": "They are VASP's, all lowered by 0.15 eV, which is our DFT code's difference from it on single points at a charge of +1, each with its own elements. That is because VASP's PAW files here are lighter. At a charge of −1 the shifted energy still lies about 0.17 eV below our DFT code's."}, "values": {"host_band_gap_in_HSE06_eV": 3.38, "stable_charges": [1, -1], "transition_levels": [{"charges": "+1/-1", "above_valence_band_eV": 1.81, "below_conduction_band_eV": 1.57}], "formation_energy_with_fermi_level_at_valence_band_top_eV": {"+1": 0.09, "0": 2.11, "-1": 3.72}, "formation_energy_with_fermi_level_in_mid_gap_eV": 1.78, "growth_for_these_energies": {"favours_the_defect": "most", "chemical_potentials_from_elements_at_0_K_eV": {"Bi": -1.87, "Ti": -7.76}, "in_equilibrium_with": ["O₂ gas at 1000 K and 1 bar", "solid Bi₂Ti₄O₁₁ from the Materials Project"]}}, "bader_charges": {"method": "Bader's partition of r²SCAN's density in our DFT code, on VASP's structures and spins, in units of e. They are usually much smaller than formal charges.", "by_the_cell's_charge": {"+1": {"guest": 2.74, "atom_that_it_replaces": 2.38, "nearest_neighbours": [{"element": "O", "count": 6, "mean_charge": -1.17, "in_the_perfect_crystal": -1.19}]}, "−1": {"guest": 2.12, "atom_that_it_replaces": 2.38, "nearest_neighbours": [{"element": "O", "count": 6, "mean_charge": -1.18, "in_the_perfect_crystal": -1.19}]}}}, "second_code": {"method": "Our DFT code repeated the stable states in r²SCAN as single points on VASP's structures and spins, with its own PAW files and its own energies of the elements. It then searched each for a lower electronic state, with the spin free and the atoms held. The structures, the band edges, any change in a larger supercell and any hydrogen-like estimate are taken from the first calculation, so those aren't checked.", "levels_above_valence_band": {"(+1/−1)": {"VASP_eV": 1.81, "dft_eV": 1.9, "difference_as_percent_of_the_gap": 2.5}}, "formation_energy_from_the_elements_in_mid_gap": {"VASP_eV": 7.82, "dft_eV": 7.67, "difference_as_percent": -1.9}, "search_by_charge": {"+1": "It found no state more than 0.05 eV lower.", "−1": "It found no state more than 0.05 eV lower."}}, "g0w0": {"method": "Our DFT code ran G₀W₀ from r²SCAN, without spin–orbit coupling, on the host's own cell, with a k-mesh of 5×3×3, and on the defect's closed shells, with the supercell's 78 sites and one k-point. A closed shell's quasiparticle gives the level with the atoms held, and our own code corrects that for the cell's size, taking its charge as a point. VASP's energy of the relaxation that follows is added where an electron leaves, and subtracted where one arrives. A level that takes several electrons at once is the mean of its steps. These levels weren't converged in the cell's size or checked against measurements, and a d or f level can depend strongly on the functional from which G₀W₀ starts.", "host's_gap_eV": 3.14, "levels": {"(+1/−1)": {"r²SCAN's_level_as_percent_of_HSE06's_gap": 54, "G₀W₀'s_level_above_its_valence_band_eV": 1.65, "as_percent_of_its_gap": 53, "steps": [{"from_charge": 1, "to_charge": 0, "G₀W₀'s_level_with_the_atoms_held_eV": 2.8, "r²SCAN's_relaxation_energy_eV": 0.79, "change_in_a_larger_supercell_eV": -0.03}, {"from_charge": -1, "to_charge": 0, "G₀W₀'s_level_with_the_atoms_held_eV": 0.61, "r²SCAN's_relaxation_energy_eV": 0.66, "change_in_a_larger_supercell_eV": 0.04}]}}}}, "HSE06": {"method": {"name": "HSE06 supercell at one k-point, with the atoms relaxed from where r²SCAN left them after a search in PBEsol, and corrected for its size, with r²SCAN's changes of energy in a larger supercell of 192 atoms", "program": "Our DFT code, after the semilocal runs in VASP 6.6.1, with our own scripts for the search, the relaxations and the size correction", "known_error": "As it's run here, 19 levels of single donors were 0.10 eV from measured ones on average, or 32% of their mean depth. It gave no value for 1 more, which may be the harder ones. The tests of the method as it's run here weren't blind: the calculation, and our rules for which values count, were refined after results on those cases had been seen, though nothing was fitted to them. With an earlier build of VASP, no larger supercell and the atoms held, a blind test missed our pass mark on 20 donors, whose depths were 0.13 eV from measured ones on average (59% of the mean depth)."}, "values": {"host_band_gap_eV": 3.42, "stable_charges": [1, -1], "transition_levels": [{"charges": "+1/-1", "above_valence_band_eV": 1.98, "below_conduction_band_eV": 1.44}]}}, "DD-RSH-CAM": {"method": {"name": "DD-RSH-CAM supercell at one k-point, with the atoms relaxed from where r²SCAN left them after a search in PBEsol, and corrected for its size, with r²SCAN's changes of energy in a larger supercell of 192 atoms", "program": "Our DFT code, after the semilocal runs in VASP 6.6.1, with our own scripts for the search, the relaxations and the size correction", "known_error": "As it's run here, 20 levels of single donors were 0.15 eV from measured ones on average, or 50% of their mean depth, and mostly too deep. The tests of the method as it's run here weren't blind: the calculation, and our rules for which values count, were refined after results on those cases had been seen, though nothing was fitted to them. With an earlier build of VASP, no larger supercell and the atoms held, a blind test missed our pass mark on 17 donors, whose depths were 0.19 eV from measured ones on average (79% of the mean depth)."}, "values": {"host_band_gap_eV": 4.12, "stable_charges": [1, -1], "transition_levels": [{"charges": "+1/-1", "above_valence_band_eV": 2.36, "below_conduction_band_eV": 1.75}]}}}, "formation_energy_from_the_elements_in_mid_gap": {"about": "The guest comes from its element at 0 K, and any atom that it replaces returns to its own, so no compound limits their chemical potentials. The Fermi level is in the middle of HSE06's gap, and each method has its own lowest charge there. The elements have r²SCAN's structures and magnetic orders in each method, but for weak moments and moves worth under 0.05 eV, and any change that r²SCAN found in a larger supercell is added in each. Unless it's noted otherwise, the r²SCAN and rev-vdW-DF2 values are VASP's, shifted by our DFT code's difference from it on single points in r²SCAN. The HSE06 value comes from the same code and supercells as its levels, with no dispersion forces. The rev-vdW-DF2 value comes from single points in VASP on r²SCAN's structures and spins, at each charge within 0.5 eV of the lowest in r²SCAN. HSE06's and rev-vdW-DF2's formation energies haven't been checked against measurements. The charge in mid-gap is +1 in r²SCAN, +1 in HSE06, −1 in rev-vdW-DF2. HSE06's value rests on elemental Ti, and a hybrid is poorly suited to a metal with partly filled d bands.", "r²SCAN": {"program": "VASP, shifted towards our DFT code", "charge": 1, "energy_eV": 7.67}, "HSE06": {"program": "our DFT code", "charge": 1, "energy_eV": 7.66, "by_charge_with_fermi_level_at_valence_band_top_eV": {"+1": 5.95, "−1": 9.91}}, "rev-vdW-DF2": {"program": "VASP, shifted towards our DFT code", "charge": -1, "energy_eV": 7.38}, "agreement": {"on_the_sign": "they agree", "spread_eV": 0.29, "spread_as_percent_of_the_mean_size": 4}}, "explaining_quantities": {"about": "These are for the first supercell, and the charges that came out stable, except those whose energy is only an estimate. Each functional relaxes from the last one's structure, and stops once it's predicted to gain under 8 meV more (16 in r²SCAN, after its first step), so distances may be a few hundredths of an Å off its own minimum, or still the last one's. One k-point can split bonds that should be equal, by as much as 6% for a soft centre in a narrow gap, and so a splitting of that size doesn't show a real distortion. A guest's move off its site may be false too. Orbitals are Kohn–Sham ones at the supercell's one k-point, which misses the band edges, and count from that functional's own valence-band top with no correction for the cell's charge, so they aren't transition levels. The nearest atoms needn't all be bonded.", "host_band_edges_on_r²SCAN's_structure_with_the_mean_potentials_aligned": {"r²SCAN": {"valence_band_top_eV": 0.0, "conduction_band_bottom_eV": 2.19}, "HSE06": {"valence_band_top_eV": -0.63, "conduction_band_bottom_eV": 2.75}}, "r²SCAN": {"moments_and_shares": "within VASP's atomic spheres", "nearest_atoms_of_the_replaced_atom_Å": {"O": [1.95, 1.95, 1.95, 1.95, 1.98, 1.98]}, "by_charge": {"+1": {"nearest_atoms_Å": {"O": [2.06, 2.06, 2.07, 2.07, 2.07, 2.07]}, "guest_off_its_site_Å": 0.0, "largest_move_of_a_host_atom_Å": 0.14, "the_cell's_moment_μB": 0, "highest_filled_orbital": {"eV": -0.16, "percent_on_the_guest": 0}, "lowest_empty_orbital": {"eV": 1.91, "percent_on_the_guest": 18}}, "-1": {"nearest_atoms_Å": {"O": [2.19, 2.19, 2.23, 2.24, 2.24, 2.24]}, "guest_off_its_site_Å": 0.0, "largest_move_of_a_host_atom_Å": 0.3, "the_cell's_moment_μB": 0, "highest_filled_orbital": {"eV": 0.63, "percent_on_the_guest": 21}, "lowest_empty_orbital": {"eV": 2.41, "percent_on_the_guest": 0}}}}, "HSE06": {"moments_and_shares": "Hirshfeld's and Voronoi's, in our DFT code", "nearest_atoms_of_the_replaced_atom_Å": {"O": [1.94, 1.94, 1.94, 1.94, 1.99, 1.99]}, "by_charge": {"+1": {"nearest_atoms_Å": {"O": [2.06, 2.06, 2.06, 2.06, 2.06, 2.06]}, "guest_off_its_site_Å": 0.0, "largest_move_of_a_host_atom_Å": 0.15, "the_cell's_moment_μB": 0, "highest_filled_orbital": {"eV": -0.17, "percent_on_the_guest": 0}, "lowest_empty_orbital": {"eV": 3.13, "percent_on_the_guest": 16}}, "-1": {"nearest_atoms_Å": {"O": [2.2, 2.21, 2.25, 2.25, 2.26, 2.26]}, "guest_off_its_site_Å": 0.01, "largest_move_of_a_host_atom_Å": 0.33, "the_cell's_moment_μB": 0, "highest_filled_orbital": {"eV": 0.81, "percent_on_the_guest": 20}, "lowest_empty_orbital": {"eV": 3.59, "percent_on_the_guest": 0}}}}, "DD-RSH-CAM": {"moments_and_shares": "Hirshfeld's and Voronoi's, in our DFT code", "nearest_atoms_of_the_replaced_atom_Å": {"O": [1.94, 1.94, 1.94, 1.94, 1.99, 1.99]}, "by_charge": {"+1": {"nearest_atoms_Å": {"O": [2.05, 2.05, 2.05, 2.05, 2.06, 2.06]}, "guest_off_its_site_Å": 0.0, "largest_move_of_a_host_atom_Å": 0.15, "the_cell's_moment_μB": 0, "highest_filled_orbital": {"eV": -0.18, "percent_on_the_guest": 0}, "lowest_empty_orbital": {"eV": 3.74, "percent_on_the_guest": 17}}, "-1": {"nearest_atoms_Å": {"O": [2.21, 2.21, 2.25, 2.25, 2.25, 2.25]}, "guest_off_its_site_Å": 0.0, "largest_move_of_a_host_atom_Å": 0.33, "the_cell's_moment_μB": 0, "highest_filled_orbital": {"eV": 1.01, "percent_on_the_guest": 22}, "lowest_empty_orbital": {"eV": 4.28, "percent_on_the_guest": 0}}}}}, "structure": {"host": {"relaxed_in": "r²SCAN", "relaxed_by": "our DFT code", "cell": {"a": 4.596, "c": 2.953}, "sites": [["Ti", "2a", 0, 0, 0], ["O", "4f", 0.3046, 0.3046, 0]], "starting_structure": "a measured one from the Crystallography Open Database"}, "defect_in_r²SCAN": {"supercell_vectors_Å": [[9.193, 0.0, -2.953], [0.0, 4.596, -8.859], [4.596, 9.193, 0.0]], "the_16_nearest_atoms_from_the_guest_by_charge_Å": {"+1": [["O", -1.46, -1.45, 0.0], ["O", 1.46, 1.45, 0.0], ["O", 0.94, -0.93, -1.59], ["O", 0.93, -0.94, 1.58], ["O", -0.94, 0.94, 1.58], ["O", -0.93, 0.94, -1.58], ["Ti", 0.02, 0.01, 3.09], ["Ti", -0.01, -0.01, -3.09], ["O", 1.39, -3.17, 0.0], ["O", -1.39, 3.17, 0.0], ["O", 3.18, -1.38, -0.01], ["O", -3.18, 1.39, 0.0], ["O", -1.41, -1.41, -2.95], ["O", 1.41, 1.41, 2.95], ["O", -1.41, -1.4, 2.95], ["O", 1.41, 1.41, -2.95]], "-1": [["O", -1.56, -1.53, 0.0], ["O", 1.57, 1.53, 0.0], ["O", 0.98, -0.97, 1.76], ["O", -0.98, 0.97, 1.76], ["O", -0.97, 0.97, -1.76], ["O", 0.98, -0.97, -1.76], ["Ti", 0.02, 0.01, 3.03], ["Ti", -0.01, -0.01, -3.04], ["O", 1.37, -3.12, 0.0], ["O", -1.37, 3.12, 0.0], ["O", -3.15, 1.35, 0.0], ["O", 3.15, -1.35, -0.01], ["O", -1.44, -1.41, 2.94], ["O", 1.44, 1.41, -2.95], ["O", 1.42, 1.42, 2.95], ["O", -1.42, -1.42, -2.96]]}}}, "notes": {"on all the methods": ["Charges from +1 to −1 were calculated, in a supercell of 78 atoms whose images lie 9.7 Å apart. There, at one mean-value k-point, away from Γ, VASP relaxed 23 defect structures with PBEsol, and then, with r²SCAN, the best at each charge that the defect held. A relaxation stops, often at its first step in the second functional, once it is predicted to gain under 4 meV more in the first or 8 meV in the second (16 after its first step), and that gain is counted. One that runs out of steps may have up to 50 meV left. The size correction (after Kumagai and Oba) uses a static permittivity of over 200. Of the structures in PBEsol, 12 began from random distortions, at charges of +1, 0 and −1. Where PBEsol left other forms near the best there, the lowest few were relaxed in r²SCAN too. That stage found no clearly lower state that is counted. Since the first supercell's size can decide between close structures, one more of them, at a charge of −1, was relaxed in r²SCAN in a larger one too. No clearly lower state came of that.", "Spin–orbit coupling is left out, and could move a level in the 6p shell of Bi by half an eV or more, though hardly one in its 6s shell.", "Only the nearest neighbours are listed, so longer bonds may be left out.", "Every value leaves out spin–orbit coupling, which in r²SCAN hardly changes the host's gap.", "The host was relaxed with its symmetry kept. On a coarser k-mesh that both codes took, VASP's gap with the supercell's PAW files differs from our DFT code's in HSE06 by −0.077 eV (−2.3%), and in DD-RSH-CAM by −0.083 eV (−2.1%). The conduction-band bottom is set by our DFT code's gap, so depths below it from VASP's cells would change by as much against VASP's own.", "DD-RSH-CAM's share of exact exchange comes from the electronic permittivity in r²SCAN, and wasn't made self-consistent. Fitted to the screening in the random-phase approximation on r²SCAN's bands, its inverse range is 1.44 Å⁻¹.", "The search can still miss a lower structure. In 91 settled defects of a random sample, twelve further random starting structures at each charge that they held lowered the least energy at some Fermi level by over 0.1 eV in 11, in r²SCAN's first supercell. The median of those falls was 0.4 eV (17% of the gap), and the largest 1.9 eV. Counting unstable charges too, 27 of 424 states fell by over 0.1 eV. This record's values include no such further random structures.", "To scale any error here, 0.1 eV is 3% of this crystal's gap in HSE06. The tests and other runs of ours that the methods' notes cite mostly used earlier builds of the programs."], "on r²SCAN": ["Aligned by the mean electrostatic potential, HSE06's valence-band top lies 0.63 eV below r²SCAN's, and its conduction-band bottom 0.56 eV above r²SCAN's, whose gap is 2.19 eV with the supercell's settings. Unless it is said below, a deep level stays put while those edges move, so its depth changes by that edge's shift.", "With r²SCAN, VASP also relaxed the states that are stable or nearly so in a larger supercell, of 192 atoms whose images lie 13.0 Å apart, and corrected them likewise. That changed their energies by +0.03 eV at +1, 0.00 eV at 0 and +0.04 eV at −1. The results include those changes, while the structures and the relaxation that follows a capture are the first cell's. Any other charge takes the change of the nearest one that was repeated. Counting from the valence-band top, the first cell alone gave (+1/−1) at 1.81 eV.", "The level (+1/−1) takes more than one electron at once (negative U), and there the charge 0 lies 0.21 eV higher.", "At a charge of +1, it has 6 O at 2.06 Å, where Ti had 6 O at 1.95 to 1.98 Å. At a charge of −1, it has 6 O at 2.19 to 2.24 Å, where Ti had 6 O at 1.95 to 1.98 Å.", "The atoms then move, by 1.2 amu^½ Å in mass-weighted distance, and give 0.79 eV to phonons, so the emission peaks at 0.99 eV. Of that relaxation, 0.27 eV is the correction for the cell's size, mostly for the ions' polarisation beyond it. The motion and its forces are only those within the cell. By the forces that set off that motion, the phonons' mean energy is 71 meV, and so the Huang–Rhys factor is 11. That makes the band 0.56 eV wide at half its height in the cold, and 0.59 eV at 300 K. The two states' parabolas cross 0.31 eV up, which is the classical barrier to capture without light. Any error in HSE06's gap passes into these energies. That isn't among the levels above, since the state at a charge of 0 misses being stable by 0.21 eV where it comes nearest. In that state, with one unpaired electron and 68% of the atoms' spin on one Bi and six O, it has 6 O at 2.13 to 2.15 Å, where Ti had 6 O at 1.95 to 1.98 Å. Stiff modes rule the phonons' mean energy, so the Huang–Rhys factor is a lower bound. In our tests of an earlier version of this method in GaN, emission peaks were 0.15 to 0.9 eV too low, or 4 to 26% of its gap.", "O₂ is taken as no richer than at 1000 K and 1 bar, and all else is at 0 K.", "In such a compound of Ti, HSE06's gap may be too wide as well as too narrow, and the levels' depths err with it. The edges' error also passes into the formation energies of charged states, and of those with a shallow or localised carrier.", "The chemical potentials rest on energies at 0 K in r²SCAN, by our DFT code, of the elements, the host and any competing phases, each relaxed within its symmetry and searched for lower magnetic states in small cells. Those phases were picked from lists of known and predicted crystals by earlier calculations and learned potentials' estimates, so one may have been missed. Unmeasured cells that seem to be only the host with a little of the guest weren't counted."], "on HSE06": ["Our DFT code then relaxed the perfect cell and three of the defect's structures in HSE06, on the same lattice. The perfect cell's atoms moved by up to 0.02 Å, which gained 0.06 eV, and the defect's structures were given the same moves beforehand. The valence-band top and the gap of 3.42 eV are HSE06's by our DFT code for the crystal's own cell, whose atoms were relaxed likewise, but on a k-mesh and with its symmetry kept. That widened the gap by 0.04 eV.", "At each structure's end our DFT code searched for a lower electronic state, with the net spin free. The atoms were held in that search, so it can miss a state that is lower only once they have moved. For the states that count it found none more than 0.03 eV lower.", "With r²SCAN, VASP also relaxed the states that are stable or nearly so in a larger supercell, of 192 atoms whose images lie 13.0 Å apart, and corrected them likewise. That changed their energies by +0.03 eV at +1, 0.00 eV at 0 and +0.04 eV at −1. HSE06 wasn't run in that cell, and its energies at those charges are given the same changes. Any other charge takes the change of the nearest one that was repeated.", "As the Fermi level rises through the gap, the defect's charge goes from +1 to −1. (+1/−1) lies 1.98 eV above the valence-band top and 1.44 eV below the conduction-band bottom. It takes more than one electron at once (negative U), and there the charge 0 lies 0.35 eV higher.", "Counting from the valence-band top, the study from r²SCAN's energies, in HSE06's gap of 3.38 eV on r²SCAN's structure, has (+1/−1) at 1.81 eV.", "At a charge of +1, it has 6 O at 2.06 Å, where Ti had 6 O at 1.94 to 1.99 Å. At a charge of −1, it has 6 O at 2.20 to 2.26 Å, where Ti had 6 O at 1.94 to 1.99 Å.", "The defect's own relaxation in HSE06 gained 0.02 eV at +1, 0.02 eV at 0 and 0.04 eV at −1.", "The following capture's numbers are only for information, and aren't settled, since one of its two states isn't counted as stable. The atoms then move, by 1.3 amu^½ Å in mass-weighted distance, and give 0.90 eV to phonons, so the emission peaks at 0.89 eV. Of that relaxation, 0.30 eV is the correction for the cell's size, mostly for the ions' polarisation beyond it. The motion and its forces are only those within the cell. By the forces that set off that motion, the phonons' mean energy is 73 meV, and so the Huang–Rhys factor is 12. That makes the band 0.60 eV wide at half its height in the cold, and 0.64 eV at 300 K. The two states' parabolas cross 0.22 eV up, which is the classical barrier to capture without light. Any error in HSE06's gap passes into these energies. That isn't among the levels above, since the state at a charge of 0 misses being stable by 0.35 eV where it comes nearest. In that state, with one unpaired electron and 58% of the atoms' spin on one Bi and four O, it has 6 O at 2.15 Å, where Ti had 6 O at 1.94 to 1.99 Å.", "In such a compound of Ti, HSE06's gap may be too wide as well as too narrow, and the levels' depths err with it."], "on DD-RSH-CAM": ["Our DFT code then relaxed the perfect cell and three of the defect's structures in DD-RSH-CAM, on the same lattice. The perfect cell's atoms moved by up to 0.02 Å, which gained 0.12 eV, and the defect's structures were given the same moves beforehand. The valence-band top and the gap of 4.12 eV are DD-RSH-CAM's by our DFT code for the crystal's own cell, whose atoms were relaxed likewise, but on a k-mesh and with its symmetry kept. That widened the gap by 0.07 eV. DD-RSH-CAM's share of exact exchange falls from 100% at short range to 14% at long range, which is the inverse of the crystal's electronic permittivity, and is half way between at 0.3 Å. Where a band edge is made of d levels whose shell isn't full, DD-RSH-CAM's gap can be far too wide: by 1 to 3 eV in the monoxides from MnO to NiO (Liu et al., 2020, J. Phys.: Condens. Matter 32, 015502). In our tests it is 0.7 eV too wide in TiO₂, whose shell is empty, and in LiCoO₂, whose cobalt has no moment, it is 6.5 eV where HSE06 gives 4.2.", "At each structure's end our DFT code searched for a lower electronic state, with the net spin free. The atoms were held in that search, so it can miss a state that is lower only once they have moved. For the states that count it found none more than 0.03 eV lower.", "With r²SCAN, VASP also relaxed the states that are stable or nearly so in a larger supercell, of 192 atoms whose images lie 13.0 Å apart, and corrected them likewise. That changed their energies by +0.03 eV at +1, 0.00 eV at 0 and +0.04 eV at −1. DD-RSH-CAM wasn't run in that cell, and its energies at those charges are given the same changes. Any other charge takes the change of the nearest one that was repeated.", "As the Fermi level rises through the gap, the defect's charge goes from +1 to −1. (+1/−1) lies 2.36 eV above the valence-band top and 1.75 eV below the conduction-band bottom. It takes more than one electron at once (negative U), and there the charge 0 lies 0.35 eV higher.", "Counting from the valence-band top, the study from r²SCAN's energies, in HSE06's gap of 3.4 eV, has (+1/−1) at 1.81 eV. That puts (+1/−1) 1.57 eV below HSE06's conduction-band bottom.", "At a charge of +1, it has 6 O at 2.05 Å, where Ti had 6 O at 1.94 to 2.00 Å. At a charge of −1, it has 6 O at 2.21 to 2.25 Å, where Ti had 6 O at 1.94 to 2.00 Å.", "The defect's own relaxation in DD-RSH-CAM gained 0.02 eV at +1, 0.02 eV at 0 and 0.04 eV at −1.", "The following capture's numbers are only for information, and aren't settled, since one of its two states isn't counted as stable. At a charge of 0 the defect can capture an electron from the conduction-band bottom, which frees 2.10 eV. The atoms then move, by 1.3 amu^½ Å in mass-weighted distance, and give 0.94 eV to phonons, so the emission peaks at 1.17 eV. Of that relaxation, 0.32 eV is the correction for the cell's size, mostly for the ions' polarisation beyond it. The motion and its forces are only those within the cell. By the forces that set off that motion, the phonons' mean energy is 74 meV, and so the Huang–Rhys factor is 13. That makes the band 0.62 eV wide at half its height in the cold, and 0.66 eV at 300 K. The two states' parabolas cross 0.36 eV up, which is the classical barrier to capture without light. Any error in DD-RSH-CAM's gap passes into these energies. This capture is at the level (0/−1), 2.01 eV above the valence-band top and 2.10 eV below the conduction-band bottom. That isn't among the levels above, since the state at a charge of 0 misses being stable by 0.35 eV where it comes nearest. In that state, with one unpaired electron and 80% of the atoms' spin on one Bi and six O, it has 6 O at 2.15 Å, where Ti had 6 O at 1.94 to 2.00 Å."]}, "run_times": ["HSE06 single point, with a search for lower states, in our DFT code (78 atoms): 280 s on 8 vCPUs (AMD EPYC).", "HSE06 relaxation, with a search for lower states, in our DFT code (78 atoms): 139 s on 8 vCPUs (AMD EPYC).", "HSE06 band edges of the host in our DFT code (6 atoms): 11 s on 16 vCPUs (AMD EPYC).", "HSE06 relaxation of the host's own cell in our DFT code (6 atoms): 34 s on 8 vCPUs (Intel Xeon).", "HSE06 band edges of the host in our DFT code (6 atoms): 11 s on 8 vCPUs (AMD EPYC).", "HSE06 relaxation, with a search for lower states, in our DFT code, 3 runs (78 atoms): 21 to 30 s each on one H200.", "DD-RSH-CAM single point, with a search for lower states, in our DFT code (78 atoms): 417 s on 8 vCPUs (AMD EPYC).", "DD-RSH-CAM relaxation, with a search for lower states, in our DFT code (78 atoms): 310 s on 8 vCPUs (AMD EPYC).", "DD-RSH-CAM band edges of the host in our DFT code (6 atoms): 13 s on 16 vCPUs (AMD EPYC).", "DD-RSH-CAM relaxation of the host's own cell in our DFT code (6 atoms): 21 s on 8 vCPUs (AMD EPYC).", "DD-RSH-CAM band edges of the host in our DFT code (6 atoms): 43 s on 8 vCPUs (Intel Xeon).", "DD-RSH-CAM relaxation, with a search for lower states, in our DFT code, 3 runs (78 atoms): 25 to 42 s each on one H200.", "HSE06 single point, with a search for lower states, in our DFT code (78 atoms): 9 s on one H200.", "DD-RSH-CAM single point, with a search for lower states, in our DFT code (78 atoms): 12 s on one H200.", "HSE06 single point of a reference in our DFT code, 2 runs (2 atoms): 30 to 37 s each on 8 vCPUs (AMD EPYC).", "r²SCAN single point, with a search for lower states, in our DFT code, 3 runs (78 atoms): 48 to 106 s each on 8 vCPUs (AMD EPYC, Intel Xeon).", "r²SCAN single point of a reference in our DFT code, 2 runs (2 atoms): 5 to 6 s each on 8 vCPUs (AMD EPYC).", "G₀W₀ of the host in our DFT code (6 atoms): 21 s on 16 vCPUs (Intel Xeon).", "G₀W₀ of a doped supercell in our DFT code, 2 runs (78 atoms): 60 to 159 s each on 16 vCPUs (AMD EPYC, Intel Xeon)."]}